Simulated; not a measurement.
{"formula": "LaPd2Sn2", "space_group": "P4/nmm", "property": "phonon-limited electrical resistivity", "method": {"name": "An attempt at harmonic phonons and their coupling to the electrons by linear response in r²SCAN, without spin–orbit coupling", "program": "dft", "known_error": "In our tests, several metals that have been made had an imaginary phonon in PBEsol, and of the 48 that didn't, three had one in r²SCAN."}, "caution": "The crystal's structure or ground state is in some doubt; see the notes after the results.", "structure": {"origin_choice": 2, "cell": {"a": 4.626, "c": 10.638}, "sites": [["La", "2c", 0.25, 0.25, 0.244], ["Pd", "2a", 0.75, 0.25, 0], ["Pd", "2c", 0.25, 0.25, 0.6289], ["Sn", "2b", 0.75, 0.25, 0.5], ["Sn", "2c", 0.25, 0.25, 0.875]], "relaxed_in": "r²SCAN", "starting_structure": "a calculated one from the Open Quantum Materials Database"}, "values": {"resistivity_300K_microohm_cm": null}, "ground_state": {"method": "r²SCAN", "program": "dft", "energy_above_hull_meV_per_atom": 0, "magnetic_order": "none"}, "notes_on_the_results": {"notes": ["No value is given. Its phonons are real at the calculated wavevectors but come out imaginary between them, as they do in a crystal that is nearly unstable, or on a mesh that is too coarse. One such is 2.3i meV, which may be a real instability or the interpolation's fault. There were 2 runs, in which the phonons' mesh, the k-points and the Fermi surface's mesh stood for supercells of the following widths. At 13, 39 and 104 Å, some phonons came out imaginary between the calculated wavevectors. At 17, 34 and 101 Å, the same happened. No larger mesh was tried, by our limits on a calculation's memory and time.", "The remaining notes are on the crystal's structure and ground state.", "Learned potentials relaxed some other structures of this formula and put them higher, and DFT didn't calculate them, so one may still be lower."]}, "run_times": {"this_property": ["r²SCAN single point, 2 runs (10 atoms): 9 s (75 k-points) and 31 s (384 k-points) on 4 vCPUs (Intel Xeon).", "r²SCAN relaxation (10 atoms, 192 k-points, 4 steps): 20 s on 16 vCPUs (Intel Xeon).", "r²SCAN DFPT electron–phonon coupling with its ground state, Boltzmann resistivity and Eliashberg equations, completed despite an imaginary phonon, 2 runs (10 atoms): 28 min (128 k-points, 16-point q-mesh, 3,456-point fine k- and q-mesh) and 50 min (216 k-points, 8-point q-mesh, 4,096-point fine k- and q-mesh) on 60 vCPUs (Intel Xeon).", "Together these used 78 vCPU-hours."]}}